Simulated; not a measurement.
{"formula": "La4As2O3S6", "space_group": "Iba2", "property": "elastic stiffness", "method": {"name": "r²SCAN, from the stresses under strains of about 1% with the atoms relaxed, at 0 K", "program": "dft", "known_error": "In our tests of r²SCAN on semiconductors and insulators without moments, the bulk modulus was typically 6% from the measured one (167 crystals), and the shear modulus 4%, mostly too high (57)."}, "notes": ["The constants are the independent ones, in Voigt's notation, with x along a and y in the plane of a and b.", "The first three moduli are a polycrystal's, as Hill's means of Reuss's and Voigt's bounds, and they give the sound speeds and the Debye temperature. The hydrostatic bulk modulus is a single crystal's, in the limit of zero pressure. The minimum conductivity is Cahill's estimate of what vibrations alone would carry in the same solid fully disordered, at high temperature, and isn't the crystal's.", "An elastically stable crystal can still have unstable vibrations.", "The remaining notes are on the crystal's structure and ground state.", "The gap in r²SCAN is typically 20 to 30% too narrow, by our tests."], "values": {"bulk_modulus_GPa": 46.4, "shear_modulus_GPa": 24.0, "young_modulus_GPa": 61.5, "poisson_ratio": 0.28, "elastically_stable": true, "elastic_constants_GPa": {"C11": 77.0, "C12": 42.3, "C13": 27.1, "C22": 59.1, "C23": 22.5, "C33": 104, "C44": 30.7, "C55": 20.6, "C66": 28.2}, "density_g_per_cm3": 4.58, "hydrostatic_bulk_modulus_GPa": 45.6, "bulk_modulus_bounds_GPa": [45.6, 47.1], "shear_modulus_bounds_GPa": [22.3, 25.8], "universal_anisotropy_index": 0.82, "bulk_over_shear_modulus": 1.93, "young_moduli_along_x_y_z_GPa": [45.5, 35.3, 93.1], "linear_compressibilities_along_x_y_z_per_TPa": [4.69, 11.3, 5.93], "longitudinal_sound_speed_km_per_s": 4.14, "transverse_sound_speed_km_per_s": 2.29, "mean_sound_speed_km_per_s": 2.55, "debye_temperature_K": 268, "minimum_lattice_thermal_conductivity_W_per_m_K": 0.6}, "structure": {"cell": {"a": 12.142, "b": 19.193, "c": 5.887}, "sites": [["La", "8c", 0.101, 0.0745, 0.0004], ["La", "8c", 0.1082, 0.2212, 0.5], ["As", "8c", 0.1259, 0.3939, 0.1117], ["O", "4a", 0, 0, 0.2569], ["O", "8c", 0.0004, 0.1559, 0.7553], ["S", "8c", 0.1325, 0.2784, 0.0021], ["S", "8c", 0.1605, 0.3757, 0.48], ["S", "8c", 0.202, 0.0758, 0.4996]], "relaxed_in": "r²SCAN", "starting_structure": "a calculated one from the Materials Project"}, "ground_state": {"method": "r²SCAN", "program": "dft", "energy_above_hull_meV_per_atom": 0, "magnetic_order": "none"}, "run_times": {"this_property": ["r²SCAN relaxation in a fixed cell for the elastic constants, 7 runs (30 atoms, 45 k-points): from 44 s (3 steps) to 2.4 min (5 steps) on 16 vCPUs (Intel Xeon), summing to 13 min."]}}